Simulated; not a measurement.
{"title": "Selective deposition: binding and first reactions of RuCpEt(CO)₂ [dicarbonyl(cyclopentadienyl)(ethyl)ruthenium] on amorphous SiO₂ with 4.1 OH per nm²", "notation": "A star marks what is bound to the surface. Cp is cyclopentadienyl, Et is ethyl and CO is carbonyl.", "series": [{"series": "Selective deposition: RuCpEt(CO)₂ [dicarbonyl(cyclopentadienyl)(ethyl)ruthenium] on each surface", "what_changes": "the surface"}, {"series": "Selective deposition: each precursor on amorphous SiO₂ with 4.1 OH per nm²", "what_changes": "the precursor"}], "method": {"slab": "The slab was cut from a glass that the learned potential PET-MAD-S 1.6 quenched from the melt, and that r²SCAN+rVV10 relaxed to zero stress. Its lower part is held, and the cut bonds there are capped with H or OH. That potential chose which silanols to condense, and annealed the top, and r²SCAN+rVV10 then chose among several forms. For this record DFT relaxed all but the 34 held atoms of the slab's 101 (Si₂₉H₁₂O₆₀), in a periodic cell of 12.05 by 12.04 Å at 91° (1.45 nm²) that is 32.5 Å high.", "dft": "Plane-wave PAW DFT, with a cutoff of 540 eV (around which the plane waves fade out), the Γ point alone, Gaussian smearing of 0.01 eV and a dipole correction. Each gas is one molecule in a box, at the same cutoff. Structures were converged on r²SCAN+rVV10's own forces, to 0.03 eV/Å unless a doubt says otherwise, by our optimiser, in which a learned potential only chooses the next point. Each energy is then a single point with a search for lower electronic states, magnetic ones included. The values in HSE06-D3(BJ), optB88-vdW, rev-vdW-DF2 and ωB97M-V are such single points on r²SCAN+rVV10's structures, and not those methods' own minima or saddles.", "search_for_poses": "Poses of the whole molecule were proposed by the learned potential PET-MAD-S 1.6.0 and another learned potential, from 240 starts and by brief heating. DFT relaxed 6 of the lowest. The bound state is the lowest that stayed whole, of those and of the reactions' own starts, and a lower one may exist.", "search_for_reactions": "The sorts of reaction were chosen by rule, from the molecule's groups and the face's sites. Each was searched with the potential PET-MAD (PET-MAD-S 1.6, learned from r²SCAN without spin), with D3(BJ) added, from many docked starts at a few sites of each kind and from the lowest poses, by climbing from half-made bonds and by driving them. A second search with a learned potential proposed further paths. DFT followed the likeliest paths of the likeliest sorts, going by their tops and by how firmly their products are held. A product is its own path's, and a lower one may lie at another site. A saddle has a negative curvature in DFT, and was followed down on both sides. No barrier was searched for between the gas, the bound state and a path's own start. A lower path, or another reaction altogether, may exist.", "warnings": "The optimiser's points go through the program's interface for dynamics, which can warn of a trajectory's energy whenever the search jumps to an unrelated structure. A real change of electronic state at a given structure shows against its single point, and is then listed as a doubt.", "states": "All of these are r²SCAN+rVV10's, unless a key names another method. An atom's number is its place in the cell, and a bonded neighbour is any atom within about 1.3 times the sum of the covalent radii, which at a saddle can be a mere contact. Energies count from the surface before the step, with any arriving gas far away. An imaginary wavenumber is from DFT's curvature along a direction that the optimiser's model gave, so its size is a lower limit. A slab's gap and edges are those of the whole thin slab at its k-points, surface states and underside included, so they aren't the material's own. Where a molecule has no bound empty level, its LUMO is a state of its box. The dipole is the whole cell's, and is positive where its positive end is on top. Lists of vibrations hold the other atoms still, and so can give a smaller imaginary one. Positions are those of the molecule and the atoms that hold it, with the vacuum along +z."}, "known_errors": ["This method's transition states missed our check against measurements: r²SCAN+rVV10 put 18 of 19, mostly of small molecules on silicon and metals, lower against the gas than experiments do, and was off by 0.38 eV on average (76% of their mean size, or 3.7 decades in a rate at 250 °C), and rev-vdW-DF2 by 0.30 eV (59%). A second check judged r²SCAN+rVV10's mean errors by pass marks that we fixed beforehand. Its measurements are mostly of small molecules, and its desorptions mostly of weakly bound ones, near 200 K. The 55 free-energy barriers to desorption from metals were 22% off, mostly too high, which passes, but is no better than guessing one value for all (rev-vdW-DF2 was 30% off, mostly too low, and misses). Without Au and Ag r²SCAN+rVV10's error is 32%, which would miss. The 31 on bare oxides and graphite were 18% off, which passes (rev-vdW-DF2 was 29% off, and misses). The 20 prefactors of desorption were 1.5 decades off, mostly too high, which only just passes, but is no better than guessing one value for all. The 16 free-energy barriers to a first reaction on metals were 26% off, mostly too low, which misses (rev-vdW-DF2 was 26% off, mostly too low, and misses). The 14 free-energy barriers to a layer's decomposition on metals were 51% off, mostly too high, which misses, and is no better than guessing one value for all (rev-vdW-DF2 was 50% off, and misses). The worst was four times too high, in a perfect layer that left its fragments no free site, and 3 more layers gave no value. The 10 chances that a precursor reacts at a collision were 4.2 decades off, too high in 8, which misses, and is no better than guessing one value for all (rev-vdW-DF2 was 4.0 decades off, too high in 8, and misses). About half of those references are our estimates from the dose that saturates a face, whereas the calculation is for its best site. The 12 chances that H₂ or CH₄ reacts at a collision with a metal were 1.6 decades off, too high in 12, which passes (rev-vdW-DF2 was 1.0 decades off, too high in 10, and passes). The 43 full layers' densities were 27% off, which misses. On metals the outcome was right for 42 of 43 molecules that react on heating, and 18 of 27 that leave whole, which misses. Another 5 of its slowest cases hadn't ended. No rate was checked for a precursor of Mo, Ru or Hf, on a native oxide, or for any precursor on a layer.", "In r²SCAN+rVV10, 39 bound states moved by 0.02 eV on average (1% of the binding), and by 0.2 eV at most. The tops of 34 fastest reactions moved by 0.11 eV (11% of the barrier): four were lower by 0.1 to 0.5 eV, and three were higher, the worst by 0.8 and 1.2 eV. Once a slower reaction's top fell by 0.5 eV, which made it the fastest. Both searches share their potentials and their rules for sites, so they can miss the same path.", "Outside the rates, energies are electronic ones, extrapolated to no smearing, with no zero-point, thermal or entropy terms and no spin–orbit coupling. They hold for this slab and coverage, and the slab's size wasn't varied for this case.", "The face is one ideal slab, without steps, defects or impurities other than any that its description names, and it carries one such molecule in each cell.", "These are calculated steps on ideal slabs, and no forecast of whether or where a film grows, even where the methods agree. A rule that we built on such steps called 22 of 50 published cases of selective deposition rightly (44%), where always saying “no selectivity” gets 25.", "The SiO₂ slab isn't in its lowest form. The values here count from the slab as it was prepared, unless they say otherwise."], "doubts": ["This is one patch of 1.5 nm² of one glass, whose sites differ from each other and from other patches'. It has strained small rings, and hollows about 5 Å deep.", "Some of these results are doubtful; see the notes after them."], "binding": {"value": {"quantity": "adsorption energy, which is negative where it binds. With its sign turned it's the barrier to desorption, if none lies in the way of adsorption", "eV": {"r²SCAN+rVV10": -1.08, "HSE06-D3(BJ)": -1.16, "optB88-vdW": -1.32, "rev-vdW-DF2": -0.96, "ωB97M-V": -1.03}, "agreement": "The slab's 5 methods with dispersion agree on the sign, and span 0.36 eV, or 33% of r²SCAN+rVV10's value."}, "relaxed_poses_above_the_lowest_in_r²SCAN+rVV10_eV": "0.00, 0.00, 0.00, 0.02, 0.26, 0.35. These are the relaxations' own energies, before any search for a lower magnetic state.", "held_by": "2 hydrogen bonds between its O and the face's H", "shortest_distances_Å": {"its O to the face's H": 1.78}, "states": {"the surface alone": {"bonded_neighbours_Å": {"H93": "O92 0.96", "H101": "O100 0.96"}, "bader_charges_e": {"H93": 0.61, "H101": 0.62}, "gap_eV": {"r²SCAN+rVV10": 6.22, "HSE06-D3(BJ)": 7.34}, "band_edges_from_the_vacuum_eV": {"r²SCAN+rVV10": {"highest_filled": -8.15, "lowest_empty": -1.93}, "HSE06-D3(BJ)": {"highest_filled": -9.09, "lowest_empty": -1.75}}, "dipole_e_Å": -0.49}, "the free molecule": {"bonded_neighbours_Å": {"Ru102": "8 C at 1.85 to 2.30", "O121": "C120 1.15"}, "bader_charges_e": {"Ru102": 0.85, "O121": -1.2}, "homo_lumo_gap_eV": {"r²SCAN+rVV10": 4.11, "HSE06-D3(BJ)": 5.02}}, "the bound molecule": {"bonded_neighbours_Å": {"H93": "O92 0.96", "H101": "O100 0.97", "Ru102": "8 C at 1.81 to 2.30", "O121": "C120 1.17"}, "bader_charges_e": {"H93": 0.64, "H101": 0.65, "Ru102": 0.87, "O121": -1.26, "sum over the atoms from the gas": 0.03}, "gap_eV": {"r²SCAN+rVV10": 3.89, "HSE06-D3(BJ)": 4.8}, "dipole_e_Å": -0.25}}, "vibrations": {"method": "r²SCAN+rVV10, harmonic, with imaginary wavenumbers written as negative", "moving_atoms": "C9H12O2Ru", "zero_point_energy_less_the_reactants_eV": 0.07, "wavenumbers_per_cm": [3665, 3520, 3263, 3242, 3239, 3227, 3219, 3107, 3089, 3061, 3025, 3002, 2049, 1887, 1489, 1485, 1473, 1457, 1446, 1400, 1376, 1374, 1282, 1265, 1199, 1132, 1080, 1075, 1057, 1030, 1016, 980, 963, 935, 934, 926, 859, 854, 850, 845, 834, 824, 721, 639, 624, 611, 608, 584, 540, 527, 516, 489, 474, 391, 353, 322, 311, 307, 278, 186, 152, 148, 127, 112, 94, 77, 72, 69, 48, 45, 29, 25]}, "positions_Å": "O92 -0.73 0.75 15.74; H93 -0.28 1.58 15.91; O100 -1.02 5.41 15.88; H101 -0.43 4.64 15.80; Ru102 3.42 4.26 16.38; C103 2.91 6.34 17.17; C104 4.11 6.46 16.43; C105 5.10 5.66 17.09; C106 4.51 5.07 18.23; C107 3.15 5.47 18.29; H108 1.97 6.82 16.94; H109 4.26 7.04 15.54; H110 6.13 5.56 16.78; H111 5.00 4.40 18.91; H112 2.43 5.20 19.05; C113 3.30 1.10 16.52; C114 3.92 2.32 17.18; H115 3.50 1.07 15.45; H116 2.21 1.07 16.66; H117 3.71 0.18 16.95; H118 5.01 2.27 17.13; H119 3.63 2.37 18.23; C120 1.77 3.63 15.98; O121 0.69 3.26 15.72; C122 4.02 3.69 14.71; O123 4.36 3.37 13.66"}, "reactions": [{"sort": "exchange of its Et with the face's O–H", "equation": "O–H* + RuCpEt(CO)₂ → O–Ru(C₅H₅)(CO)₂* + C₂H₆", "outcome": "All the structures that it had calculated, on any proposed path, were then linked to their near neighbours. The top that is given is the highest structure on the lowest such chain from the whole molecule to a product of this sort, perhaps at another site. That product lies at about -1.4 eV in r²SCAN+rVV10, but the products that are given are the first search's. Any doubts or notes on a saddle or a path are the first search's.", "doubts": ["Its top is the highest structure on the lowest way through all that DFT's search calculated, and may be no true saddle."], "values": [{"quantity": "barrier, from the bound molecule to the approximate top", "eV": {"r²SCAN+rVV10": 1.19, "HSE06-D3(BJ)": 1.22, "optB88-vdW": 1.16, "rev-vdW-DF2": 1.11, "ωB97M-V": 1.09}, "agreement": "The slab's 5 methods with dispersion span 0.13 eV, or 11% of r²SCAN+rVV10's value."}, {"quantity": "energy of the approximate top, from the reactants apart", "eV": {"r²SCAN+rVV10": 0.11, "HSE06-D3(BJ)": 0.06, "optB88-vdW": -0.15, "rev-vdW-DF2": 0.14, "ωB97M-V": 0.06}, "agreement": "The slab's 5 methods with dispersion disagree on the sign, and span 0.29 eV, or 264% of r²SCAN+rVV10's value."}, {"quantity": "reaction energy with all the products on the surface, from the reactants apart", "eV": {"r²SCAN+rVV10": -1.36, "HSE06-D3(BJ)": -1.46, "optB88-vdW": -1.66, "rev-vdW-DF2": -1.27, "ωB97M-V": -1.59}, "agreement": "The slab's 5 methods with dispersion agree on the sign, and span 0.39 eV, or 29% of r²SCAN+rVV10's value."}, {"quantity": "reaction energy with the by-product in the gas, from the reactants apart", "eV": {"r²SCAN+rVV10": -1.17, "HSE06-D3(BJ)": -1.27, "optB88-vdW": -1.42, "rev-vdW-DF2": -1.12, "ωB97M-V": -1.4}, "agreement": "The slab's 5 methods with dispersion agree on the sign, and span 0.30 eV, or 26% of r²SCAN+rVV10's value."}, {"quantity": "desorption energy of the by-product, which includes the surface's relaxation afterwards, with no barrier searched for", "eV": {"r²SCAN+rVV10": 0.19, "HSE06-D3(BJ)": 0.19, "optB88-vdW": 0.24, "rev-vdW-DF2": 0.16, "ωB97M-V": 0.19}, "agreement": "The slab's 5 methods with dispersion agree on the sign, and span 0.08 eV, or 42% of r²SCAN+rVV10's value."}], "notes": ["Where two minima follow each other on the path, the saddle between them wasn't located. They can differ in conformation or in bonding."], "states": [{"state": "the approximate top", "lengths_Å": {"H99–C114": 1.39, "Ru102–O98": 3.1, "O98–H99": 1.42, "Ru102–C114": 2.34, "Ru102–O96": 4.29}, "bonded_neighbours_Å": {"O96": "H97 1.02, Si72 1.60", "O98": "Si74 1.58", "H99": "C114 1.39", "Ru102": "8 C at 1.86 to 2.34", "C114": "H119 1.09, H118 1.10, H99 1.39, C113 1.52, Ru102 2.34"}, "bader_charges_e": {"O96": -1.53, "O98": -1.52, "H99": 0.37, "Ru102": 0.9, "C114": -0.28}, "gap_eV": {"r²SCAN+rVV10": 3.66, "HSE06-D3(BJ)": 4.75}, "dipole_e_Å": -0.34}, {"state": "the path's end", "is": "a minimum", "energy_eV": -1.36, "lengths_Å": {"H97–C114": 1.09, "Ru102–O98": 2.14, "O96–H97": 3.1, "Ru102–C114": 5.36, "H99–O96": 1.01, "O98–H99": 1.51}, "bonded_neighbours_Å": {"O96": "H99 1.01, Si72 1.60", "H97": "C114 1.09", "O98": "Si74 1.59, Ru102 2.14", "H99": "O96 1.01", "Ru102": "C122 1.87, C120 1.88, C103 2.21, C104 2.22, C105 2.25, C107 2.28, C106 2.29, O98 2.14", "C114": "H118 1.09, H119 1.09, H97 1.09, C113 1.52"}, "bader_charges_e": {"O96": -1.53, "H97": -0.02, "O98": -1.46, "H99": 0.67, "Ru102": 1.0, "C114": 0.06}, "gap_eV": {"r²SCAN+rVV10": 3.39, "HSE06-D3(BJ)": 4.56}, "dipole_e_Å": -0.53}, {"state": "the surface after the step", "is": "a minimum", "lengths_Å": {"Ru102–O98": 2.14, "H99–O96": 1.01, "O98–H99": 1.51}, "bonded_neighbours_Å": {"O96": "H99 1.01, Si72 1.60", "O98": "Si74 1.59, Ru102 2.14", "H99": "O96 1.01", "Ru102": "C122 1.87, C120 1.88, C103 2.21, C104 2.22, C105 2.25, C107 2.28, C106 2.29, O98 2.14"}, "bader_charges_e": {"O96": -1.53, "O98": -1.46, "H99": 0.67, "Ru102": 1.0}, "gap_eV": {"r²SCAN+rVV10": 3.4, "HSE06-D3(BJ)": 4.57}, "band_edges_from_the_vacuum_eV": {"r²SCAN+rVV10": {"highest_filled": -6.51, "lowest_empty": -3.11}, "HSE06-D3(BJ)": {"highest_filled": -7.09, "lowest_empty": -2.53}}, "dipole_e_Å": -0.54}], "vibrations_at_its_top": {"method": "r²SCAN+rVV10, harmonic, with imaginary wavenumbers written as negative", "moving_atoms": "C9H11O3Ru", "zero_point_energy_less_the_reactants_eV": -0.12, "wavenumbers_per_cm": [3251, 3241, 3239, 3219, 3215, 3122, 3095, 3084, 3017, 3010, 2101, 2045, 1530, 1490, 1488, 1447, 1445, 1406, 1377, 1373, 1359, 1278, 1276, 1204, 1131, 1084, 1072, 1070, 1024, 1017, 1016, 956, 952, 941, 893, 874, 858, 848, 847, 841, 835, 630, 617, 612, 597, 574, 530, 503, 498, 490, 456, 385, 369, 354, 323, 293, 274, 249, 228, 134, 128, 112, 103, 95, 79, 69, 62, 52, 34, 32, 23, -1208]}, "positions_Å": {"the approximate top": "Si72 8.28 6.33 14.73; Si74 7.35 1.93 14.87; O96 8.55 4.98 15.55; H97 7.92 4.21 15.78; O98 7.21 2.92 16.10; H99 6.03 2.86 16.89; Ru102 4.58 4.28 17.02; C103 4.81 4.74 14.78; C104 4.10 5.79 15.44; C105 2.88 5.25 15.95; C106 2.84 3.86 15.62; C107 4.03 3.56 14.90; H108 5.76 4.81 14.28; H109 4.44 6.81 15.53; H110 2.12 5.80 16.48; H111 2.03 3.18 15.84; H112 4.31 2.58 14.54; C113 4.11 1.23 17.49; C114 5.25 2.18 17.82; H115 4.26 0.27 18.00; H116 4.06 1.01 16.42; H117 3.14 1.63 17.80; H118 6.20 1.63 17.69; H119 5.28 2.45 18.87; C120 6.04 5.18 17.78; O121 6.90 5.76 18.26; C122 3.68 4.36 18.64; O123 3.07 4.45 19.61", "the surface after the step": "Si72 8.29 6.36 14.73; Si74 7.33 1.96 14.86; O96 8.54 5.02 15.57; O98 7.12 2.99 16.05; H99 7.91 4.25 15.77; Ru102 5.12 3.65 16.44; C103 3.29 4.85 16.09; C104 3.14 3.60 15.43; C105 4.14 3.50 14.42; C106 4.88 4.73 14.44; C107 4.36 5.56 15.45; H108 2.66 5.22 16.89; H109 2.41 2.84 15.66; H110 4.29 2.68 13.74; H111 5.73 4.96 13.81; H112 4.74 6.54 15.71; C120 5.72 4.50 18.01; O121 6.00 5.06 18.96; C122 4.76 2.07 17.37; O123 4.46 1.11 17.91"}}, {"sort": "exchange of its C₅H₅ with the face's O–H", "equation": "O–H* + RuCpEt(CO)₂ → O–RuEt(CO)₂* + CpH", "reacting_bonds": {"where_the_path's_search_began": "at an OH bonded to one Si, with that group's own hydrogen", "bonds_to_form": ["H99–C105", "Ru102–O98"], "bonds_to_break": ["O98–H99"], "bonds_free_to_break_or_stay": ["Ru102–C103", "Ru102–C104", "Ru102–C105", "Ru102–C106", "Ru102–C107"]}, "outcome": "One saddle was found on the path. The product has a lower form, which a learned potential found and DFT relaxed, and the way to it wasn't calculated.", "doubts": ["Some of these results are doubtful; see the notes after them."], "reference": "Its energies count from another form of the surface, 0.02 eV below the prepared one in r²SCAN+rVV10, unlike the binding's. A barrier from the bound molecule, and the rates, take each state from its own form of the surface, and the plain difference of the two states' energies is 0.02 eV smaller.", "values": [{"quantity": "barrier, from the bound molecule to the highest saddle", "eV": {"r²SCAN+rVV10": 1.57, "HSE06-D3(BJ)": 1.64, "optB88-vdW": 1.45, "rev-vdW-DF2": 1.4, "ωB97M-V": 1.61}, "agreement": "The slab's 5 methods with dispersion span 0.24 eV, or 15% of r²SCAN+rVV10's value."}, {"quantity": "energy of the highest saddle, from the reactants apart", "eV": {"r²SCAN+rVV10": 0.49, "HSE06-D3(BJ)": 0.48, "optB88-vdW": 0.13, "rev-vdW-DF2": 0.43, "ωB97M-V": 0.58}, "agreement": "The slab's 5 methods with dispersion agree on the sign, and span 0.45 eV, or 92% of r²SCAN+rVV10's value."}, {"quantity": "reaction energy with all the products on the surface, from the reactants apart", "eV": {"r²SCAN+rVV10": 0.21, "HSE06-D3(BJ)": 0.26, "optB88-vdW": -0.18, "rev-vdW-DF2": 0.2, "ωB97M-V": 0.18}, "agreement": "The slab's 5 methods with dispersion disagree on the sign, and span 0.44 eV, or 210% of r²SCAN+rVV10's value."}, {"quantity": "reaction energy with the by-product in the gas, from the reactants apart", "eV": {"r²SCAN+rVV10": 1.08, "HSE06-D3(BJ)": 1.0, "optB88-vdW": 0.72, "rev-vdW-DF2": 1.02, "ωB97M-V": 1.22}, "agreement": "The slab's 5 methods with dispersion agree on the sign, and span 0.50 eV, or 46% of r²SCAN+rVV10's value."}, {"quantity": "the same, with the product in its settled form", "eV": {"r²SCAN+rVV10": 0.85, "HSE06-D3(BJ)": 0.79, "optB88-vdW": 0.57, "rev-vdW-DF2": 0.84, "ωB97M-V": 0.96}, "agreement": "The slab's 5 methods with dispersion agree on the sign, and span 0.39 eV, or 46% of r²SCAN+rVV10's value."}, {"quantity": "desorption energy of the by-product, which includes the surface's relaxation afterwards, with no barrier searched for", "eV": {"r²SCAN+rVV10": 0.87, "HSE06-D3(BJ)": 0.74, "optB88-vdW": 0.9, "rev-vdW-DF2": 0.82, "ωB97M-V": 1.05}, "agreement": "The slab's 5 methods with dispersion agree on the sign, and span 0.31 eV, or 36% of r²SCAN+rVV10's value."}], "notes": ["HSE06-D3(BJ)'s values are less sure, since the program warned of the settled product (dispersion reference change)."], "states": [{"state": "the saddle", "is": "a saddle", "energy_eV": 0.49, "lengths_Å": {"H99–C105": 1.25, "Ru102–O98": 3.34, "O98–H99": 1.61, "Ru102–C103": 2.3, "Ru102–C104": 2.29, "Ru102–C105": 2.33, "Ru102–C106": 2.3, "Ru102–C107": 2.31}, "angles_deg": {"O98–H99–C105": 160, "Ru102–C105–H99": 70, "H99–O98–Ru102": 35, "C103–Ru102–O98": 112, "C104–Ru102–O98": 78, "C105–Ru102–O98": 56, "C106–Ru102–O98": 83, "C107–Ru102–O98": 116}, "imaginary_wavenumber_per_cm": 202, "bonded_neighbours_Å": {"O98": "Si74 1.58", "H99": "C105 1.25", "Ru102": "8 C at 1.87 to 2.33", "C103": "H108 1.08, C104 1.39, C107 1.44, Ru102 2.30", "C104": "H109 1.08, C103 1.39, C105 1.48, Ru102 2.29", "C105": "H110 1.10, H99 1.25, C104 1.48, C106 1.48, Ru102 2.33", "C106": "H111 1.08, C107 1.39, C105 1.48, Ru102 2.30", "C107": "H112 1.08, C106 1.39, C103 1.44, Ru102 2.31"}, "bader_charges_e": {"O98": -1.52, "H99": 0.27, "Ru102": 0.87, "C103": -0.08, "C104": -0.1, "C105": -0.18, "C106": -0.1, "C107": -0.08}, "gap_eV": {"r²SCAN+rVV10": 3.39, "HSE06-D3(BJ)": 4.38}, "dipole_e_Å": -0.32}, {"state": "the path's end", "is": "a minimum", "energy_eV": 0.21, "lengths_Å": {"H99–C105": 1.08, "Ru102–O98": 2.34, "O98–H99": 2.42, "Ru102–C103": 2.27, "Ru102–C104": 2.37, "Ru102–C105": 2.76, "Ru102–C106": 2.34, "Ru102–C107": 2.24}, "bonded_neighbours_Å": {"O98": "Si74 1.58, Ru102 2.34", "H99": "C105 1.08", "Ru102": "C122 1.88, C120 1.89, C114 2.21, C107 2.24, C103 2.27, C106 2.34, C104 2.37, O98 2.34", "C103": "H108 1.08, C104 1.39, C107 1.45, Ru102 2.27", "C104": "H109 1.08, C103 1.39, C105 1.51, Ru102 2.37", "C105": "H99 1.08, H110 1.11, C104 1.51, C106 1.51", "C106": "H111 1.08, C107 1.39, C105 1.51, Ru102 2.34", "C107": "H112 1.08, C106 1.39, C103 1.45, Ru102 2.24"}, "bader_charges_e": {"O98": -1.5, "H99": 0.07, "Ru102": 0.97, "C103": -0.09, "C104": -0.1, "C105": 0.05, "C106": -0.12, "C107": -0.08}, "gap_eV": {"r²SCAN+rVV10": 3.08, "HSE06-D3(BJ)": 4.02}, "dipole_e_Å": -0.29}, {"state": "the surface after the step", "is": "a minimum", "lengths_Å": {"Ru102–O98": 2.01}, "bonded_neighbours_Å": {"O98": "Si74 1.61, Ru102 2.01", "Ru102": "C120 1.79, C122 1.84, C114 2.07, O98 2.01"}, "bader_charges_e": {"O98": -1.48, "Ru102": 0.97}, "gap_eV": {"r²SCAN+rVV10": 3.1, "HSE06-D3(BJ)": 4.23}, "band_edges_from_the_vacuum_eV": {"r²SCAN+rVV10": {"highest_filled": -6.7, "lowest_empty": -3.61}, "HSE06-D3(BJ)": {"highest_filled": -7.36, "lowest_empty": -3.13}}, "dipole_e_Å": -0.33}, {"state": "the settled product", "bonded_neighbours_Å": {"O98": "Si74 1.59, Ru102 2.10", "Ru102": "C122 1.81, C120 1.84, C114 2.08, O98 2.10, O77 2.28"}, "bader_charges_e": {"O98": -1.49, "Ru102": 0.99}, "gap_eV": {"r²SCAN+rVV10": 3.35, "HSE06-D3(BJ)": 4.41}, "dipole_e_Å": -0.71}], "notes_on_the_results": {"doubts": ["Its rate has the by-product leave before the product takes its settled form, which has more bonds to the face. If the two go together, the reaction may last more readily than its rate says, by up to 2.1 decades in r²SCAN+rVV10 at 250 °C."]}}, {"sort": "loss of its CO to the gas", "equation": "RuCpEt(CO)₂ → Ru(C₅H₅)Et(CO)* + CO", "reacting_bonds": {"where_the_path's_search_began": "at an OH bonded to one Si", "bonds_to_form": ["Ru102–O100"], "bonds_to_break": ["Ru102–C122"]}, "outcome": "One saddle was found on the path. The product has a lower form, which a learned potential found and DFT relaxed, and the way to it wasn't calculated.", "values": [{"quantity": "barrier, from the bound molecule to the highest saddle", "eV": {"r²SCAN+rVV10": 2.42, "HSE06-D3(BJ)": 2.46, "optB88-vdW": 2.34, "rev-vdW-DF2": 2.38, "ωB97M-V": 2.14}, "agreement": "The slab's 5 methods with dispersion span 0.32 eV, or 13% of r²SCAN+rVV10's value."}, {"quantity": "energy of the highest saddle, from the reactants apart", "eV": {"r²SCAN+rVV10": 1.34, "HSE06-D3(BJ)": 1.3, "optB88-vdW": 1.02, "rev-vdW-DF2": 1.41, "ωB97M-V": 1.11}, "agreement": "The slab's 5 methods with dispersion agree on the sign, and span 0.39 eV, or 29% of r²SCAN+rVV10's value."}, {"quantity": "reaction energy with all the products on the surface, from the reactants apart", "eV": {"r²SCAN+rVV10": 1.14, "HSE06-D3(BJ)": 1.01, "optB88-vdW": 0.83, "rev-vdW-DF2": 1.24, "ωB97M-V": 0.66}, "agreement": "The slab's 5 methods with dispersion agree on the sign, and span 0.58 eV, or 51% of r²SCAN+rVV10's value."}, {"quantity": "reaction energy with the by-product in the gas, from the reactants apart", "eV": {"r²SCAN+rVV10": 1.46, "HSE06-D3(BJ)": 1.28, "optB88-vdW": 1.18, "rev-vdW-DF2": 1.49, "ωB97M-V": 0.95}, "agreement": "The slab's 5 methods with dispersion agree on the sign, and span 0.54 eV, or 37% of r²SCAN+rVV10's value."}, {"quantity": "the same, with the product in its settled form", "eV": {"r²SCAN+rVV10": 1.31, "HSE06-D3(BJ)": 1.13, "optB88-vdW": 1.03, "rev-vdW-DF2": 1.39, "ωB97M-V": 0.78}, "agreement": "The slab's 5 methods with dispersion agree on the sign, and span 0.61 eV, or 47% of r²SCAN+rVV10's value."}, {"quantity": "desorption energy of the by-product, which includes the surface's relaxation afterwards, with no barrier searched for", "eV": {"r²SCAN+rVV10": 0.32, "HSE06-D3(BJ)": 0.27, "optB88-vdW": 0.35, "rev-vdW-DF2": 0.25, "ωB97M-V": 0.29}, "agreement": "The slab's 5 methods with dispersion agree on the sign, and span 0.10 eV, or 31% of r²SCAN+rVV10's value."}], "states": [{"state": "the saddle", "is": "a saddle", "energy_eV": 1.34, "lengths_Å": {"Ru102–O100": 2.6, "Ru102–C122": 2.56}, "angles_deg": {"C122–Ru102–O100": 65}, "imaginary_wavenumber_per_cm": 110, "bonded_neighbours_Å": {"O100": "H101 0.97, Si79 1.63", "Ru102": "C120 1.84, C103 2.12, C104 2.14, C114 2.15, C107 2.27, C105 2.33, C106 2.34", "C122": "O123 1.14"}, "bader_charges_e": {"O100": -1.45, "Ru102": 0.82, "C122": 1.05}, "gap_eV": {"r²SCAN+rVV10": 2.18, "HSE06-D3(BJ)": 3.16}, "dipole_e_Å": -0.59}, {"state": "the path's end", "is": "a minimum", "energy_eV": 1.14, "lengths_Å": {"Ru102–O100": 2.3, "Ru102–C122": 3.37}, "bonded_neighbours_Å": {"O100": "H101 0.98, Si79 1.64, Ru102 2.30", "Ru102": "C120 1.83, C114 2.14, C103 2.14, C104 2.16, C107 2.30, C105 2.34, C106 2.37, O100 2.30", "C122": "O123 1.13"}, "bader_charges_e": {"O100": -1.45, "Ru102": 0.82, "C122": 1.17}, "gap_eV": {"r²SCAN+rVV10": 2.54, "HSE06-D3(BJ)": 3.65}, "dipole_e_Å": -0.73}, {"state": "the surface after the step", "is": "a minimum", "lengths_Å": {"Ru102–O100": 2.29}, "bonded_neighbours_Å": {"O100": "H101 0.97, Si79 1.64, Ru102 2.29", "Ru102": "C120 1.82, C114 2.14, C103 2.15, C104 2.15, C107 2.30, C105 2.35, C106 2.38, O100 2.29"}, "bader_charges_e": {"O100": -1.44, "Ru102": 0.82}, "gap_eV": {"r²SCAN+rVV10": 2.67, "HSE06-D3(BJ)": 3.65}, "band_edges_from_the_vacuum_eV": {"r²SCAN+rVV10": {"highest_filled": -4.99, "lowest_empty": -2.32}, "HSE06-D3(BJ)": {"highest_filled": -5.61, "lowest_empty": -1.96}}, "dipole_e_Å": -0.67}, {"state": "the settled product", "bonded_neighbours_Å": {"O100": "H101 0.97, Si79 1.65, Ru102 2.36", "Ru102": "C120 1.82, C114 2.13, C107 2.13, C103 2.15, C106 2.30, C104 2.31, C105 2.37, O100 2.36"}, "bader_charges_e": {"O100": -1.42, "Ru102": 0.82}, "gap_eV": {"r²SCAN+rVV10": 2.59, "HSE06-D3(BJ)": 3.69}, "dipole_e_Å": -0.89}]}], "rates": {"about": "Rates are by transition-state theory, from each named method's energies on r²SCAN+rVV10's structures, with a value for each temperature. The spread is the range of the methods' logarithms. rev-vdW-DF2 and optB88-vdW are close kin, so their agreement shows little. Gases are ideal, with their translation, rigid rotation, symmetry number and spin. Calculated vibrations are r²SCAN+rVV10's harmonic ones, of the whole molecule and of the surface's light atoms that it engages. A small imaginary one counts as real, and any under 50 cm⁻¹ is raised to that. Estimated vibrations come from a rule of ours, which turns a gas's rigid motions into soft vibrations and is fitted to calculated ones, so their prefactors are only typical ones. On 919 calculated states, most of them outside that fit, it misses the free energy's thermal part by 12% on average (about 13-fold in a rate at 280 °C), and by far more with bulky ligands, so it's shifted to match a like calculated state where there is one. Every site is taken to cover 0.2 nm², to match the calculated one, to ignore its neighbours and to trap each molecule that strikes it while it's empty. Desorption follows from that by detailed balance. “At once” marks a constant over kT/h, about 10¹³ s⁻¹, where this theory fails and no spread is given. A reaction's rate is how fast an unreacted site is converted for good, if that were its only reaction. A product can fall back until its by-product leaves, or until a further step uses it up, which is assumed to take a second. Only the time that a site spends unreacted is counted, so a rate can exceed that step's. The rate includes the wait for a molecule, so it can't exceed the collisions, and methods that all reach that limit may still differ on the barrier. Tunnelling, other conformers and a weakly bound molecule's free gliding are left out, so the spread isn't the whole error. These are single steps on an ideal face, and not rates of growth.", "celsius": [150, 250, 350, 450], "gas_pressure_Pa": 10, "log10_collisions_with_a_site_per_second": [4.2, 4.2, 4.1, 4.1], "the_whole_molecule": {"vibrations": "calculated", "entropy_of_adsorption_J_per_mol_K_at_250_C_and_1_bar": -216, "desorption": {"log10_prefactor_per_second_at_250_C": 19.2, "arrhenius_activation_energy_eV_at_250_C": {"r²SCAN+rVV10": 0.96, "rev-vdW-DF2": 0.85, "optB88-vdW": 1.2, "HSE06-D3(BJ)": 1.04, "ωB97M-V": 0.91}, "log10_rate_constant_per_second": {"r²SCAN+rVV10": [7.8, 10.0, 11.4, 12.5], "rev-vdW-DF2": [9.1, 11.1, 12.4, "at once"], "optB88-vdW": [4.9, 7.6, 9.5, 10.8], "HSE06-D3(BJ)": [6.8, 9.2, 10.8, 11.9], "ωB97M-V": [8.3, 10.4, 11.8, 12.8], "spread": [4.2, 3.5, 2.9, null]}}, "log10_share_of_sites_taken_if_it_did_not_react": {"r²SCAN+rVV10": [-3.6, -5.8, -7.3, -8.4], "rev-vdW-DF2": [-4.9, -6.9, -8.2, -9.2], "optB88-vdW": [-0.8, -3.5, -5.4, -6.7], "HSE06-D3(BJ)": [-2.6, -5.0, -6.7, -7.8], "ωB97M-V": [-4.1, -6.2, -7.7, -8.7], "spread": [4.1, 3.4, 2.8, 2.5]}}, "reactions": [{"equation": "O–H* + RuCpEt(CO)₂ → O–Ru(C₅H₅)(CO)₂* + C₂H₆", "note": "An approximate top stands in for its transition state, so its rate is rough.", "vibrations": "calculated", "over_its_transition_state_from_the_bound_molecule": {"log10_prefactor_per_second_at_250_C": 14.1, "arrhenius_activation_energy_eV_at_250_C": {"r²SCAN+rVV10": 1.07, "rev-vdW-DF2": 0.98, "optB88-vdW": 1.04, "HSE06-D3(BJ)": 1.1, "ωB97M-V": 0.96}, "log10_rate_constant_per_second": {"r²SCAN+rVV10": [1.4, 3.8, 5.5, 6.7], "rev-vdW-DF2": [2.4, 4.7, 6.2, 7.3], "optB88-vdW": [1.7, 4.1, 5.7, 6.9], "HSE06-D3(BJ)": [1.0, 3.5, 5.2, 6.5], "ωB97M-V": [2.6, 4.8, 6.3, 7.4], "spread": [1.6, 1.3, 1.1, 0.9]}}, "log10_reverse_rate_constant_per_second": {"r²SCAN+rVV10": [-5.3, -2.2, -0.1, 1.5], "rev-vdW-DF2": [-4.6, -1.6, 0.4, 1.9], "optB88-vdW": [-5.6, -2.4, -0.3, 1.3], "HSE06-D3(BJ)": [-5.9, -2.6, -0.4, 1.2], "ωB97M-V": [-7.3, -3.8, -1.4, 0.3], "spread": [2.7, 2.2, 1.8, 1.6]}, "desorption_of_its_by_product": {"log10_rate_constant_per_second": {"r²SCAN+rVV10": ["at once", "at once", "at once", "at once"], "rev-vdW-DF2": ["at once", "at once", "at once", "at once"], "optB88-vdW": [12.4, 12.7, 12.9, 13.0], "HSE06-D3(BJ)": ["at once", "at once", "at once", "at once"], "ωB97M-V": ["at once", "at once", "at once", "at once"]}}, "log10_chance_that_a_colliding_molecule_reacts_before_it_leaves": {"r²SCAN+rVV10": [-6.3, -6.1, -5.9, -5.8], "rev-vdW-DF2": [-6.7, -6.4, -6.2, -6.0], "optB88-vdW": [-3.1, -3.5, -3.8, -3.9], "HSE06-D3(BJ)": [-5.7, -5.6, -5.5, -5.4], "ωB97M-V": [-5.7, -5.6, -5.5, -5.4], "spread": [3.6, 2.9, 2.4, 2.1]}, "log10_rate_per_site_per_second_if_it_were_the_only_reaction": {"r²SCAN+rVV10": [-2.1, -2.0, -1.8, -1.7], "rev-vdW-DF2": [-2.5, -2.2, -2.0, -1.9], "optB88-vdW": [1.0, 0.6, 0.4, 0.2], "HSE06-D3(BJ)": [-1.5, -1.5, -1.4, -1.3], "ωB97M-V": [-1.5, -1.4, -1.4, -1.3], "spread": [3.5, 2.8, 2.4, 2.1]}}, {"equation": "O–H* + RuCpEt(CO)₂ → O–RuEt(CO)₂* + CpH", "vibrations": "calculated and estimated", "over_its_transition_state_from_the_bound_molecule": {"log10_prefactor_per_second_at_250_C": 13.2, "log10_rate_constant_per_second": {"r²SCAN+rVV10": [-3.5, -0.3, 1.9, 3.5], "rev-vdW-DF2": [-1.4, 1.4, 3.3, 4.7], "optB88-vdW": [-2.0, 0.9, 2.9, 4.3], "HSE06-D3(BJ)": [-4.3, -0.9, 1.4, 3.0], "ωB97M-V": [-4.0, -0.7, 1.6, 3.2], "spread": [2.9, 2.3, 1.9, 1.7]}}, "log10_rate_per_site_per_second_if_it_were_the_only_reaction": {"r²SCAN+rVV10": [-11.0, -8.7, -7.0, -5.9], "rev-vdW-DF2": [-10.4, -8.1, -6.6, -5.5], "optB88-vdW": [-6.9, -5.2, -4.2, -3.4], "HSE06-D3(BJ)": [-10.1, -7.9, -6.4, -5.4], "ωB97M-V": [-12.8, -10.1, -8.2, -6.9], "spread": [5.9, 4.9, 4.0, 3.5]}}, {"equation": "RuCpEt(CO)₂ → Ru(C₅H₅)Et(CO)* + CO", "vibrations": "calculated and estimated", "over_its_transition_state_from_the_bound_molecule": {"log10_prefactor_per_second_at_250_C": 14.4, "log10_rate_constant_per_second": {"r²SCAN+rVV10": [-13.5, -8.2, -4.6, -1.9], "rev-vdW-DF2": [-13.0, -7.8, -4.2, -1.6], "optB88-vdW": [-12.6, -7.4, -3.9, -1.4], "HSE06-D3(BJ)": [-14.0, -8.6, -4.9, -2.2], "ωB97M-V": [-10.1, -5.5, -2.3, 0.0], "spread": [3.9, 3.1, 2.6, 2.2]}}, "log10_rate_per_site_per_second_if_it_were_the_only_reaction": {"r²SCAN+rVV10": [-17.3, -14.1, -12.0, -10.4], "rev-vdW-DF2": [-18.0, -14.7, -12.5, -10.9], "optB88-vdW": [-13.8, -11.2, -9.5, -8.3], "HSE06-D3(BJ)": [-16.6, -13.6, -11.6, -10.0], "ωB97M-V": [-14.2, -11.7, -10.0, -8.7], "spread": [4.2, 3.5, 3.0, 2.6]}}]}, "notes_on_the_results": {"doubts": ["D3's coefficients for Ru switch near these structures, by a step of about 0.08 eV for each such atom, so HSE06-D3(BJ)'s values are less sure."]}, "run_times": ["placing of the adsorbate's starts, by geometry alone: 5 s on 4 vCPUs (Intel Xeon).", "relaxations with a learned potential, and not DFT, 2 runs (123 atoms): 2 to 69 s each on one shared H100.", "anneals by molecular dynamics, and relaxations with a learned potential, and not DFT, 4 runs (112 to 123 atoms): 34 to 74 s each on one shared H100.", "search for poses with the learned potential PET-MAD-S 1.6.0 and D3 (123 atoms): 1,031 s on 16 vCPUs (Intel Xeon).", "r²SCAN+rVV10 relaxation, with the learned potential PET-MAD choosing the steps, 16 runs (101 to 123 atoms): 36 to 217 s each on 16 vCPUs (AMD EPYC, Intel Xeon).", "r²SCAN+rVV10 single point, with a search for lower electronic states, 23 runs (101 to 123 atoms): 47 to 236 s each on 16 vCPUs (AMD EPYC, Intel Xeon).", "r²SCAN+rVV10 relaxation of a molecule in the DFT code, with the learned potential PET-MAD choosing the steps, 4 runs (2 to 22 atoms): 18 to 73 s each on 8 vCPUs (AMD EPYC, Intel Xeon).", "r²SCAN+rVV10 single point of a molecule in the DFT code, with a search for lower electronic states, 4 runs (2 to 22 atoms): 18 to 77 s each on 8 vCPUs (AMD EPYC, Intel Xeon).", "search for the step's paths with the learned potential PET-MAD and D3(BJ), 3 runs (123 atoms): 4,130 to 4,522 s each on 16 vCPUs (AMD EPYC, Intel Xeon).", "first guesses at the step's saddles with the learned potential PET-MAD and D3(BJ), 3 runs (123 atoms): 448 to 592 s each on 16 vCPUs (AMD EPYC).", "searches for saddles and their ends with a learned potential, and not DFT, 9 runs (123 atoms): 37 to 366 s each on one shared H100.", "turning groups about their bonds, with no energies, 3 runs: 2 s each on 4 vCPUs (AMD EPYC).", "checks of the proposed structures with the learned potential PET-MAD and D3(BJ), 3 runs (123 atoms): 298 to 469 s each on 8 vCPUs (Intel Xeon).", "r²SCAN+rVV10 search for saddles and their ends in the DFT code, with the learned potential PET-MAD choosing the steps, 3 runs (123 atoms): 2,887 to 8,867 s each on 16 vCPUs (AMD EPYC, Intel Xeon).", "rev-vdW-DF2 single point of a molecule in the DFT code, with a search for lower electronic states, 4 runs (2 to 22 atoms): 12 to 69 s each on 8 vCPUs (AMD EPYC, Intel Xeon).", "optB88-vdW single point of a molecule in the DFT code, with a search for lower electronic states, 4 runs (2 to 22 atoms): 12 to 156 s each on 8 vCPUs (AMD EPYC, Intel Xeon).", "HSE06-D3(BJ) single point of a molecule in the DFT code, with a search for lower electronic states (22 atoms): 9 s on one H200.", "ωB97M-V single point of a molecule in the DFT code, with a search for lower electronic states (22 atoms): 16 s on one H200.", "HSE06-D3(BJ) single point of a molecule in the DFT code, with a search for lower electronic states, 3 runs (2 to 11 atoms): 18 to 20 s each on 8 vCPUs (AMD EPYC, Intel Xeon).", "ωB97M-V single point of a molecule in the DFT code, with a search for lower electronic states, 3 runs (2 to 11 atoms): 31 to 115 s each on 8 vCPUs (AMD EPYC, Intel Xeon).", "rev-vdW-DF2 single point, with a search for lower electronic states, 5 runs (101 to 123 atoms): 30 to 111 s each on 16 vCPUs (AMD EPYC, Intel Xeon).", "optB88-vdW single point, with a search for lower electronic states, 5 runs (101 to 123 atoms): 29 to 75 s each on 16 vCPUs (AMD EPYC).", "HSE06-D3(BJ) single point, with a search for lower electronic states, 5 runs (101 to 123 atoms): 13 to 18 s each on one H200.", "ωB97M-V single point, with a search for lower electronic states, 5 runs (101 to 123 atoms): 23 to 42 s each on one H200.", "rev-vdW-DF2 single points on 5 structures in the DFT code, with a search for lower electronic states (123 atoms): 370 s on 16 vCPUs (AMD EPYC).", "optB88-vdW single points on 5 structures in the DFT code, with a search for lower electronic states (123 atoms): 420 s on 16 vCPUs (AMD EPYC).", "HSE06-D3(BJ) single points on 5 structures in the DFT code, with a search for lower electronic states (123 atoms): 74 s on one H200.", "ωB97M-V single points on 5 structures in the DFT code, with a search for lower electronic states (123 atoms): 177 s on one H200.", "rev-vdW-DF2 single points on 4 structures in the DFT code, with a search for lower electronic states, 2 runs (123 atoms): 201 to 212 s each on 16 vCPUs (AMD EPYC).", "optB88-vdW single points on 4 structures in the DFT code, with a search for lower electronic states, 2 runs (123 atoms): 256 to 317 s each on 16 vCPUs (AMD EPYC).", "HSE06-D3(BJ) single points on 4 structures in the DFT code, with a search for lower electronic states, 2 runs (123 atoms): 48 to 50 s each on one H200.", "ωB97M-V single points on 4 structures in the DFT code, with a search for lower electronic states, 2 runs (123 atoms): 129 to 140 s each on one H200.", "r²SCAN+rVV10 force constants by finite differences in the DFT code, 15 runs (101 to 123 atoms): 98 to 1,560 s each on 16 vCPUs (AMD EPYC).", "r²SCAN+rVV10 force constants by finite differences in the DFT code, 2 runs (8 to 22 atoms): 234 to 1,392 s each on 8 vCPUs (Intel Xeon).", "r²SCAN+rVV10 single point, with a search for lower electronic states, 2 runs (101 to 123 atoms): 55 to 143 s each on 32 vCPUs (Intel Xeon).", "r²SCAN+rVV10 relaxation, with the learned potential PET-MAD choosing the steps (101 atoms): 105 s on 32 vCPUs (Intel Xeon).", "r²SCAN+rVV10 force constants by finite differences in the DFT code, 2 runs (123 atoms): 727 to 1,201 s each on 32 vCPUs (AMD EPYC, Intel Xeon).", "rev-vdW-DF2 single point, with a search for lower electronic states (123 atoms): 48 s on 32 vCPUs (Intel Xeon).", "optB88-vdW single point, with a search for lower electronic states (123 atoms): 39 s on 32 vCPUs (Intel Xeon).", "HSE06-D3(BJ) single point, with a search for lower electronic states (123 atoms): 15 s on one H100.", "ωB97M-V single point, with a search for lower electronic states (123 atoms): 37 s on one H100."]}